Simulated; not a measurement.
{"formula": "SrAuNpTe3", "space_group": "Cmcm", "property": "band gap", "method": {"name": "HSE06, without phonons or spin–orbit coupling", "program": "dft", "known_error": "We have no test on such magnets, and in our tests on four magnetic dioxides of actinides HSE06 missed the measured gap by 0.3 eV on average."}, "notes": ["Whether the gap is direct is judged in the zone of the magnetic cell, which is twice as large as the crystal's primitive cell and folds its bands.", "Spin–orbit coupling, which is left out, splits the 5f bands of neptunium, and may change this gap markedly.", "HSE06 with spin–orbit coupling isn't set up here for magnets.", "The remaining notes are on the crystal's structure and ground state.", "A partly filled 5f shell has several states in r²SCAN, and a calculation can end in one that is up to 0.1 eV per atom above the lowest, with another gap and another ranking of the magnetic orders.", "The ground state's moments on neptunium are the spins alone, without the orbital moments that spin–orbit coupling brings. The real moments on neptunium, and their order, may be quite different, or they may vanish.", "Spin–orbit coupling, which is left out, splits the 5f bands of neptunium, and may change the band gap markedly.", "r²SCAN+rVV10 can choose the wrong magnetic order, or give one to a crystal that really has none."], "caution": "The crystal's structure or ground state is in some doubt; see the notes after the results.", "structure": {"cell": {"a": 4.393, "b": 14.81, "c": 11.468}, "sites": [["Sr", "4c", 0, 0.2393, 0.25], ["Au", "4c", 0, 0.531, 0.25], ["Np", "4a", 0, 0, 0], ["Te", "4c", 0, 0.9109, 0.25], ["Te", "8f", 0, 0.3535, 0.561]], "relaxed_in": "r²SCAN+rVV10", "starting_structure": "a calculated one from the Alexandria database"}, "values": {"band_gap_eV": 1.0, "gap_type": "indirect, but nearly direct", "least_direct_gap_eV": 1.02, "band_gap_with_spin_orbit_eV": null}, "ground_state": {"method": "r²SCAN+rVV10", "program": "dft", "energy_above_hull_meV_per_atom": 33, "band_gap_eV": 0.85, "magnetic_order": "antiferromagnetic", "kind_of_order_is_decided_in_this_method": false}, "notes_on_the_results": {"notes": ["The remaining notes are on the crystal's structure and ground state.", "The magnetic order is undecided, since the lowest states are too close to rank with confidence.", "The gap depends on the order: in r²SCAN+rVV10 and on the same k-points, another state, with a net moment of 4.0 μB per formula unit, has a gap that is 0.32 eV narrower."]}, "run_times": {"this_property": ["HSE06 single point with band energies, 2 runs (24 atoms, 12 k-points, bands at 5 k-points, spin-polarised): 33 to 45 min each on 32 vCPUs (Intel Xeon).", "PBEsol+U single point, 2 runs (24 atoms, 4 k-points, spin-polarised): 54 s to 2.2 min each on 4 vCPUs (Intel Xeon).", "PBEsol+U search for the lowest filling of the orbitals (24 atoms, 4 k-points, spin-polarised, light settings): 2.6 min on 4 vCPUs (Intel Xeon).", "Together these used 42 vCPU-hours."]}}